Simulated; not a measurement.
{"formula": "Li2Ag2Cl5", "space_group": "Ima2", "property": "plasma frequency and Fermi velocity", "method": {"name": "r²SCAN", "program": "The DFT code and BoltzTraP2 26.3.1", "known_error": "In our tests on 28 metals, its plasma frequencies missed the measured ones by 13% in the median and were mostly too high, most of all in the magnets Fe and FeSn, at 1.7 and 2.6 times the measured."}, "notes": ["BoltzTraP2 interpolated the bands from 249 irreducible k-points. The sums over the Fermi surface are at 300 K, without spin–orbit coupling. The plasma frequency is Drude's, unscreened. All electrons are taken to have one mean free path λ, which isn't calculated. Correlations that make electrons heavier are left out."], "caution": "The crystal's structure or ground state is in some doubt; see the notes after the results.", "values": {"plasma_frequency_eV": 1.31, "rms_fermi_velocity_1e5_m_per_s": 1.76, "resistivity_times_mean_free_path_1e-16_ohm_m2": 56.9, "lowest_plasma_frequency_eV": 0.82, "highest_plasma_frequency_eV": 1.52, "resistivity_times_mean_free_path_along_best_axis_1e-16_ohm_m2": 45.5, "resistivity_times_mean_free_path_along_worst_axis_1e-16_ohm_m2": 100}, "structure": {"cell": {"a": 18.481, "b": 6.303, "c": 7.23}, "sites": [["Li", "8c", 0.1319, 0.0166, 0], ["Ag", "4a", 0, 0, 0.3432], ["Ag", "4b", 0.25, 0.5033, 0.8682], ["Cl", "4b", 0.25, 0.6225, 0.4855], ["Cl", "8c", 0.0458, 0.7499, 0.5909], ["Cl", "8c", 0.132, 0.1839, 0.3053]], "relaxed_in": "r²SCAN", "starting_structure": "a calculated one from the Alexandria database"}, "ground_state": {"method": "r²SCAN", "program": "dft", "energy_above_hull_meV_per_atom": 68, "magnetic_order": "none"}, "notes_on_the_results": {"notes": ["The plasma frequency is 1.52 eV along c, 1.48 along b and 0.82 along a, with a root mean square of 1.31. On their own k-mesh, these sums have 0.50 states per eV and atom at the Fermi level.", "The resistivity times λ is 45.5 × 10⁻¹⁶ Ω m² along c, 48.1 along b and 100 along a, with a harmonic mean of 56.9.", "The remaining notes are on the crystal's structure and ground state.", "By the formula's charges, there are holes on its Ag or its anions, which r²SCAN may spread too far. So the real crystal may have moments or a gap, as most other salts with such holes do in our calculations."]}, "run_times": {"this_property": ["r²SCAN single point with band energies, 5 runs (18 atoms, 120 k-points): from 23 s (bands at 40 k-points) to 84 s (bands at 320 k-points) on 16 vCPUs (Intel Xeon), summing to 4.4 min.", "BoltzTraP2, band interpolation and Boltzmann transport, 3 runs (18 atoms, 6 bands): from 2 s (40 irreducible k-points) to 3 s (249 irreducible k-points) on 4 vCPUs (AMD EPYC), summing to 8 s.", "Together these used 71 vCPU-minutes."]}}